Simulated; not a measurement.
{"material": "Pt5Bi8I3", "space_group": "C2/m (12)", "method": "Plane-wave PAW DFT in our DFT code, on a perfect, fully ordered crystal, which may really be disordered, or stable only at another pressure or temperature. The main method, r²SCAN, relaxed it at 0 K within its space group, and searched its primitive cell for a lower electronic or magnetic state. Its Fermi surface is in r²SCAN, PBEsol, LAK (the meta-GGA of Lebeda, Aschebrock and Kümmel), HSE06 and r²SCAN with spin–orbit coupling, all from that structure and any moments, with no further search. Spin–orbit coupling is left out unless it's named. The interpolated bands were cut into sheets at a row of energies, for a thermal mean at 295 K, and Chambers's formula was summed over the electrons' semiclassical orbits on them, without magnetic breakdown. Except in any section on phonons, the scattering isn't calculated. Every state is assumed to have either the same mean free path λ or the same relaxation time, whose size then cancels from the weak-field Hall coefficient. In r²SCAN with spin–orbit coupling the sheets are the program's coarser ones, since the run with the usual ones failed. The Hall tensors for assumed scattering in r²SCAN, PBEsol, LAK, HSE06 and r²SCAN with spin–orbit coupling, at 295 K, and any bands' parts of them, come instead from further runs, in which our own code summed the weak-field limit of Chambers's formula over the sheets' triangles, with no orbits. Those sheets were cut at the usual accuracy.", "definitions": "The Hall tensor R is that of E = (R B) × J, and is negative for electrons. Its mean is a third of its trace. The Hall density is 1/|eR|, from that mean, and counts the carriers only for a single round pocket. ρλ is the resistivity times an equal path, and its mean is that of the mean conductivity. The Hall mobility is the size of the mean R over the mean resistivity, so in an anisotropic metal it mixes directions. It's left out where the anisotropy is extreme, or puts it above the mobility for every choice of axes. The ballistic conductance is per area of the named plane. x lies along a, y in the plane of a and b, and z at right angles to both.", "tests": "Our tests, as shares of a Hall tensor's largest component (or of 0.5e-10 m³/C, if that is more), for assumed scattering: in the main method, finer meshes and sheets moved about 4,000 metals' tensors at 0 K by a median 0.3%, about one in 100 by over 10%, and the worst by 56%. Our own sum over the triangles stands in for the orbits where the usual sheets failed, where ρλ differs over tenfold between directions, or where the tensors at 0 and 295 K lie very far apart. In PBEsol, VASP with BoltzTraP2 repeated 131 cells of up to 8 atoms within a median 2.5% for equal paths and 5% for equal times, though a tenth were over about 20% off, and the worst 73%. The finer settings moved the mean transverse magnetoresistance at 100 T nm by a median 0.3% of itself and up to 20%, where it's over 0.001%. HSE06's k-mesh is twice as coarse as the others', and neither it nor the phonons' meshes were tested.", "lab_check": "Our Hall coefficients missed their lab check, which was fixed beforehand for equal paths. In 15 nonmagnetic compounds at room temperature, two of them silicides and none an aluminide, the main method's differed from the measured ones by a median 59%, with one sign wrong, and 5 of 14 elements' signs were wrong too. For equal times the compounds' differed by 57%, with no sign wrong. With the phonons' own scattering they differed by 39%, with no sign wrong, in the 14 that gave a value. Most of the measurements are of films or were read off figures, and three doubtful ones were left out. Other studies of three of our worst misses, which we looked for only afterwards, differ from those used by up to tenfold and lie nearer to ours, so these figures may overstate our errors up to twofold.", "doubts": ["Dispersion may matter to its structure, and was left out, so any weakly bound layers or chains may lie too far apart.", "Some of these results are doubtful; see the notes after them."], "with_the_phonons'_scattering": "Its phonons weren't calculated, so its stability is unchecked too.", "Hall_coefficient_at_295_K_for_assumed_scattering_1e-10_m3_C": {"r²SCAN": {"equal_mean_free_paths": {"xx": 14.0, "xz": -3.68, "yy": 51.2, "zx": -1.84, "zz": -1.2, "mean": 21.3}, "equal_relaxation_times": {"xx": 5.77, "xz": -5.69, "yy": 34.0, "zx": -5.67, "zz": -7.96, "mean": 10.6}}, "PBEsol": {"equal_mean_free_paths": {"xx": 10.5, "xz": -2.18, "yy": 44.2, "zx": -1.51, "zz": 1.94, "mean": 18.9}, "equal_relaxation_times": {"xx": 2.38, "xz": -4.69, "yy": 31.1, "zx": -5.47, "zz": -5.91, "mean": 9.18}}, "LAK": {"equal_mean_free_paths": {"xx": 16.2, "xz": -4.67, "yy": 56.4, "zx": -2.07, "zz": -3.26, "mean": 23.1}, "equal_relaxation_times": {"xx": 6.95, "xz": -6.05, "yy": 33.2, "zx": -5.71, "zz": -8.89, "mean": 10.4}}, "HSE06": {"equal_mean_free_paths": {"xx": 13.2, "xz": -3.95, "yy": 48.1, "zx": -2.08, "zz": -2.03, "mean": 19.8}, "equal_relaxation_times": {"xx": 3.56, "xz": -5.6, "yy": 32.5, "zx": -5.89, "zz": -9.1, "mean": 8.98}}, "r²SCAN with spin–orbit coupling": {"equal_mean_free_paths": {"xx": 14.5, "xz": 1.38, "yy": 39.8, "zx": 1.36, "zz": 10.7, "mean": 21.7}, "equal_relaxation_times": {"xx": 0.509, "xz": -1.19, "yy": 1.19, "zx": -1.21, "zz": -3.22, "mean": -0.506}}}, "its_mean_for_equal_paths": {"sign": "All 5 methods with a value have it positive, though they share that assumption.", "range_across_methods_1e-10_m3_C": 4.2, "as_percent_of_their_mean_size": 20.0, "equal_times_give_the_opposite_sign_in": ["r²SCAN with spin–orbit coupling"]}, "from_that_mean": {"r²SCAN": {"sign": "as of holes", "Hall_density_1e22_per_cm3": 0.293, "Hall_density_per_atom": 0.0856, "Hall_mobility_for_each_nm_of_path_cm2_V_s": 4.19}, "PBEsol": {"sign": "as of holes", "Hall_density_1e22_per_cm3": 0.33, "Hall_density_per_atom": 0.0966, "Hall_mobility_for_each_nm_of_path_cm2_V_s": 3.79}, "LAK": {"sign": "as of holes", "Hall_density_1e22_per_cm3": 0.27, "Hall_density_per_atom": 0.0789, "Hall_mobility_for_each_nm_of_path_cm2_V_s": 4.43}, "HSE06": {"sign": "as of holes", "Hall_density_1e22_per_cm3": 0.316, "Hall_density_per_atom": 0.0924, "Hall_mobility_for_each_nm_of_path_cm2_V_s": 3.88}}, "by_band_in_r²SCAN_for_equal_paths": {"about": "The bands near the Fermi level, upwards in energy, but for those with next to no part. Two that a screw axis sticks together on a face of the zone count as one.", "bands": [{"percent_of_the_conductivity": 0.3, "part_of_the_mean_Hall_coefficient_1e-10_m3_C": 0.589}, {"percent_of_the_conductivity": 19.5, "part_of_the_mean_Hall_coefficient_1e-10_m3_C": 16.1}, {"percent_of_the_conductivity": 25.3, "part_of_the_mean_Hall_coefficient_1e-10_m3_C": 2.38}, {"percent_of_the_conductivity": 26.1, "part_of_the_mean_Hall_coefficient_1e-10_m3_C": -0.141}, {"percent_of_the_conductivity": 28.7, "part_of_the_mean_Hall_coefficient_1e-10_m3_C": 2.93}, {"percent_of_the_conductivity": 0.1, "part_of_the_mean_Hall_coefficient_1e-10_m3_C": -0.577}]}, "magnetoresistance": {"about": "The rise of the resistivity in a field, in % and to no finer than 0.001, for equal paths. It depends only on the field times the path. A mean is over fields and currents along x, y and z. These values have no lab check.", "transverse_mean": {"r²SCAN": {"100 T nm": 2.2, "1000 T nm": 75.0}, "PBEsol": {"100 T nm": 2.3, "1000 T nm": 74.0}, "LAK": {"100 T nm": 2.3, "1000 T nm": 82.0}, "HSE06": {"100 T nm": 2.1, "1000 T nm": 71.0}, "r²SCAN with spin–orbit coupling": {"100 T nm": 1.9, "1000 T nm": 81.0}}, "longitudinal_mean": {"r²SCAN": {"100 T nm": 1.3, "1000 T nm": 30.0}, "PBEsol": {"100 T nm": 1.3, "1000 T nm": 30.0}, "LAK": {"100 T nm": 1.4, "1000 T nm": 30.0}, "HSE06": {"100 T nm": 1.3, "1000 T nm": 29.0}, "r²SCAN with spin–orbit coupling": {"100 T nm": 0.89, "1000 T nm": 25.0}}, "in_r²SCAN_at_100_T_nm": {"field along x": {"current along x": 2.4, "current along y": 0.83, "current along z": 5.8}, "field along y": {"current along x": 1.3, "current along y": 0.22, "current along z": 1.4}, "field along z": {"current along x": 3.2, "current along y": 0.59, "current along z": 1.3}}}, "Fermi_surface": {"r²SCAN": {"rho_lambda_1e-16_ohm_m2": {"xx": 143.0, "xz": -24.9, "yy": 26.1, "zx": -24.9, "zz": 79.4, "mean": 50.9}, "mean_speed_1e5_m_s": 5.0, "ballistic_conductance_1e15_S_m2": {"(001)": 0.116, "(100)": 0.0969, "(010)": 0.226, "(110)": 0.221, "(101)": 0.12, "(011)": 0.218, "(111)": 0.211}}, "PBEsol": {"rho_lambda_1e-16_ohm_m2": {"xx": 127.0, "xz": -18.2, "yy": 25.7, "zx": -18.2, "zz": 78.7, "mean": 49.8}, "mean_speed_1e5_m_s": 4.73, "ballistic_conductance_1e15_S_m2": {"(001)": 0.116, "(100)": 0.0994, "(010)": 0.23, "(110)": 0.225, "(101)": 0.12, "(011)": 0.223, "(111)": 0.214}}, "LAK": {"rho_lambda_1e-16_ohm_m2": {"xx": 158.0, "xz": -29.0, "yy": 26.5, "zx": -29.0, "zz": 82.5, "mean": 52.2}, "mean_speed_1e5_m_s": 5.05, "ballistic_conductance_1e15_S_m2": {"(001)": 0.113, "(100)": 0.093, "(010)": 0.222, "(110)": 0.217, "(101)": 0.117, "(011)": 0.214, "(111)": 0.207}}, "HSE06": {"rho_lambda_1e-16_ohm_m2": {"xx": 155.0, "xz": -29.3, "yy": 26.0, "zx": -29.3, "zz": 79.5, "mean": 51.0}, "mean_speed_1e5_m_s": 5.76, "ballistic_conductance_1e15_S_m2": {"(001)": 0.117, "(100)": 0.0964, "(010)": 0.226, "(110)": 0.221, "(101)": 0.121, "(011)": 0.219, "(111)": 0.211}}, "r²SCAN with spin–orbit coupling": {"rho_lambda_1e-16_ohm_m2": {"xx": 163.0, "xz": 8.94, "yy": 25.8, "zx": 8.94, "zz": 142.0, "mean": 57.6}, "mean_speed_1e5_m_s": 3.92, "ballistic_conductance_1e15_S_m2": {"(001)": 0.0753, "(100)": 0.07, "(010)": 0.217, "(110)": 0.212, "(101)": 0.0728, "(011)": 0.209, "(111)": 0.2}}}, "at_0_K": {"Hall_coefficient_1e-10_m3_C": {"r²SCAN": {"equal_mean_free_paths": {"xx": 18.6, "xz": -4.28, "yy": 64.3, "zx": -1.57, "zz": -1.41, "mean": 27.2}, "equal_relaxation_times": {"xx": 9.45, "xz": -6.19, "yy": 37.0, "zx": -5.26, "zz": -8.34, "mean": 12.7}}, "PBEsol": {"equal_mean_free_paths": {"xx": 11.2, "xz": -2.19, "yy": 53.1, "zx": -1.37, "zz": 1.78, "mean": 22.0}, "equal_relaxation_times": {"xx": 2.02, "xz": -4.62, "yy": 35.5, "zx": -5.3, "zz": -6.33, "mean": 10.4}}, "LAK": {"equal_mean_free_paths": {"xx": 19.3, "xz": -5.34, "yy": 66.1, "zx": -2.21, "zz": -3.93, "mean": 27.2}, "equal_relaxation_times": {"xx": 8.36, "xz": -6.31, "yy": 35.7, "zx": -5.55, "zz": -9.25, "mean": 11.6}}, "HSE06": {"equal_mean_free_paths": {"xx": 16.4, "xz": -4.59, "yy": 45.9, "zx": -1.36, "zz": -4.44, "mean": 19.3}, "equal_relaxation_times": {"xx": 7.7, "xz": -6.14, "yy": 34.8, "zx": -5.26, "zz": -9.56, "mean": 11.0}}, "r²SCAN with spin–orbit coupling": {"equal_mean_free_paths": {"xx": 18.6, "xz": 2.88, "yy": 87.8, "zx": 2.7, "zz": 15.3, "mean": 40.6}, "equal_relaxation_times": {"xx": 1.11, "xz": -0.5, "yy": 13.0, "zx": -0.573, "zz": -2.38, "mean": 3.9}}}, "largest_change_of_a_component_with_finer_meshes_and_sheets_in_r²SCAN": {"equal_mean_free_paths": {"1e-10_m3_C": 0.74, "percent_of_the_largest_component": 1.2}, "equal_relaxation_times": {"1e-10_m3_C": 0.24, "percent_of_the_largest_component": 0.7}}}, "copper_calculated_likewise": {"Hall_coefficient_at_295_K_1e-10_m3_C": {"with_the_phonons'_scattering": {"r²SCAN": -0.399, "PBEsol": -0.389, "RPBE": -0.477}, "equal_mean_free_paths": {"r²SCAN": -0.357, "PBEsol": -0.358, "LAK": -0.35, "HSE06": -0.375}, "equal_relaxation_times": {"r²SCAN": -0.452, "PBEsol": -0.453, "LAK": -0.444, "HSE06": -0.472}}, "transverse_magnetoresistance_at_100_T_nm_percent": {"r²SCAN": 0.027, "PBEsol": 0.027, "LAK": 0.027, "HSE06": 0.028}}, "structure_in_r²SCAN": {"conventional_cell": {"lengths_A": [18.6696, 3.9773, 13.7131], "angles_deg": [90.0, 113.23, 90.0]}, "primitive_vectors_A": [[9.3348, -1.9886, 0.0], [9.3348, 1.9886, 0.0], [-5.4084, 0.0, 12.6015]], "fractional_sites": [["Pt", 0.0, 0.0, 0.0], ["Pt", 0.3444, 0.3444, 0.6294], ["Pt", 0.6556, 0.6556, 0.3706], ["Pt", 0.444, 0.444, 0.8433], ["Pt", 0.556, 0.556, 0.1567], ["Bi", 0.0212, 0.0212, 0.2802], ["Bi", 0.9788, 0.9788, 0.7198], ["Bi", 0.1775, 0.1775, 0.2284], ["Bi", 0.8225, 0.8225, 0.7716], ["Bi", 0.1818, 0.1818, 0.5244], ["Bi", 0.8182, 0.8182, 0.4756], ["Bi", 0.3989, 0.3989, 0.023], ["Bi", 0.6011, 0.6011, 0.977], ["I", 0.5, 0.5, 0.5], ["I", 0.1835, 0.1835, 0.8296], ["I", 0.8165, 0.8165, 0.1704]]}, "notes_on_the_results": {"doubts": ["In r²SCAN its ρλ differs 5.8-fold between directions, so a polycrystal's Hall coefficient can lie far from this mean."]}, "run_times": ["relaxation of the crystal in our DFT code, with no result as it ran out of memory: 1,597 s on 32 vCPUs (Intel Xeon).", "r²SCAN relaxation of the crystal, with a search for lower electronic states, in our DFT code (16 atoms): 119 s on one H100.", "r²SCAN Fermi sheets at 295 K, with their orbits in a magnetic field, in our DFT code (16 atoms): 333 s on 16 vCPUs (AMD EPYC).", "r²SCAN Fermi sheets at 0 K, with their orbits in a magnetic field, in our DFT code, 2 runs (16 atoms): 241 to 1,191 s each on 16 vCPUs (Intel Xeon).", "PBEsol Fermi sheets at 295 K, with their orbits in a magnetic field, in our DFT code (16 atoms): 208 s on 16 vCPUs (AMD EPYC).", "PBEsol Fermi sheets at 0 K, with their orbits in a magnetic field, in our DFT code (16 atoms): 87 s on 16 vCPUs (AMD EPYC).", "LAK Fermi sheets at 295 K, with their orbits in a magnetic field, in our DFT code (16 atoms): 563 s on 16 vCPUs (Intel Xeon).", "LAK Fermi sheets at 0 K, with their orbits in a magnetic field, in our DFT code (16 atoms): 425 s on 16 vCPUs (Intel Xeon).", "HSE06 Fermi sheets at 295 K, with their orbits in a magnetic field, in our DFT code (16 atoms): 1,305 s on 16 vCPUs (Intel Xeon).", "HSE06 Fermi sheets at 0 K, with their orbits in a magnetic field, in our DFT code (16 atoms): 1,008 s on 16 vCPUs (Intel Xeon).", "r²SCAN with spin–orbit coupling Fermi sheets at 295 K, with their orbits in a magnetic field, in our DFT code, in which at least one calculation stopped for want of memory, 2 runs: 415 to 431 s each on 16 vCPUs (AMD EPYC, Intel Xeon).", "r²SCAN with spin–orbit coupling Fermi sheets at 295 K, with their orbits in a magnetic field, in our DFT code (16 atoms): 313 s on 32 vCPUs (Intel Xeon).", "r²SCAN with spin–orbit coupling Fermi sheets at 0 K, with their orbits in a magnetic field, in our DFT code, in which at least one calculation stopped for want of memory: 1,438 s on 16 vCPUs (Intel Xeon).", "r²SCAN with spin–orbit coupling Fermi sheets at 0 K, with their orbits in a magnetic field, in our DFT code (16 atoms): 653 s on 32 vCPUs (AMD EPYC 9755).", "r²SCAN Fermi sheets at 295 K, for the sum over their triangles, in our DFT code (16 atoms): 867 s on 16 vCPUs (Intel Xeon).", "PBEsol Fermi sheets at 295 K, for the sum over their triangles, in our DFT code (16 atoms): 1,580 s on 16 vCPUs (Intel Xeon).", "LAK Fermi sheets at 295 K, for the sum over their triangles, in our DFT code (16 atoms): 490 s on 16 vCPUs (AMD EPYC).", "HSE06 Fermi sheets at 295 K, for the sum over their triangles, in our DFT code (16 atoms): 2,492 s on 16 vCPUs (Intel Xeon).", "r²SCAN with spin–orbit coupling Fermi sheets at 295 K, for the sum over their triangles, in our DFT code, in which at least one calculation stopped for want of memory: 344 s on 16 vCPUs (AMD EPYC).", "r²SCAN with spin–orbit coupling Fermi sheets at 295 K, for the sum over their triangles, in our DFT code, in which at least one calculation stopped for want of memory: 274 s on 32 vCPUs (AMD EPYC).", "r²SCAN with spin–orbit coupling Fermi sheets at 295 K, for the sum over their triangles, in our DFT code (16 atoms): 2,230 s on 32 vCPUs (AMD EPYC)."]}